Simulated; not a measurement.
{"series": "Ions by the loss of X from SO2X2, in the gas", "what_changes": "the ligand X", "about": "These values are gathered from the members' own records, and the series may have further members that aren't given here. A pair of members is compared in the methods that have both. The methods disagree on it if two put it in opposite orders, each by more than any stated margin, and it's otherwise too close to tell if one is within that margin. Signs are counted likewise. A percentage is null where the mean size is within the margin. Agreement between methods doesn't show that they're right.", "quantities": [{"quantity": "the threshold at 0 K of dissociative attachment, with the electron on what is lost, in eV", "methods_and_checks": ["A threshold is the least energy that an electron has to bring for the parts at rest, with no barrier or resonance calculated, and a negative one means that the step gives out energy. Single points in PySCF, in a triple-zeta basis with diffuse functions (quadruple zeta for CCSD(T)), on ωB97X-D3(BJ) structures, with a shared spin–orbit shift and, unless the value is vertical, zero-point energy. A member may never have been made. Each ion has the lowest form that any start reached. Other isomers weren't searched for, and may lie lower. Thresholds of attachment aren't checked against measurements."], "members": [{"member": "e⁻ + SO2H2 → HSO2 + H⁻ (X = H)", "ωB97M-V": 2.17, "PBE0-D3(BJ)": 2.25, "r²SCAN-D4": 2.09, "B2GP-PLYP-D3(BJ)": 2.37, "CCSD(T)": 2.28}, {"member": "e⁻ + SO2F2 → SO2F + F⁻ (X = F)", "ωB97M-V": 1.18, "PBE0-D3(BJ)": 1.15, "r²SCAN-D4": 1.08, "B2GP-PLYP-D3(BJ)": 1.03, "CCSD(T)": 1.2}, {"member": "e⁻ + SO2Cl2 → SO2Cl + Cl⁻ (X = Cl)", "ωB97M-V": -1.02, "PBE0-D3(BJ)": -0.97, "r²SCAN-D4": -1.08, "B2GP-PLYP-D3(BJ)": -1.07, "CCSD(T)": -0.99}, {"member": "e⁻ + SO2Br2 → SO2Br + Br⁻ (X = Br)", "ωB97M-V": -1.48, "PBE0-D3(BJ)": -1.4, "r²SCAN-D4": -1.49, "B2GP-PLYP-D3(BJ)": -1.46, "CCSD(T)": -1.46}], "agreement": {"margin": 0.05, "all methods": {"on_each_member's_sign": {"agree": 4, "disagree": 0}, "on_each_pair's_order": {"agree": 6, "disagree": 0}}, "PBE0-D3(BJ) against ωB97M-V": {"on_each_member's_sign": {"agree": 4, "disagree": 0}, "on_each_pair's_order": {"agree": 6, "disagree": 0}, "mean_difference": 0.045, "mean_absolute_difference_as_percent_of_the_mean_size": 4.1, "mean_absolute_difference_in_changes_between_members_as_percent_of_their_mean_size": 2.7}, "r²SCAN-D4 against ωB97M-V": {"on_each_member's_sign": {"agree": 4, "disagree": 0}, "on_each_pair's_order": {"agree": 6, "disagree": 0}, "mean_difference": -0.0625, "mean_absolute_difference_as_percent_of_the_mean_size": 4.3, "mean_absolute_difference_in_changes_between_members_as_percent_of_their_mean_size": 2.2}, "B2GP-PLYP-D3(BJ) against ωB97M-V": {"on_each_member's_sign": {"agree": 4, "disagree": 0}, "on_each_pair's_order": {"agree": 6, "disagree": 0}, "mean_difference": 0.005, "mean_absolute_difference_as_percent_of_the_mean_size": 7.2, "mean_absolute_difference_in_changes_between_members_as_percent_of_their_mean_size": 8.5}, "CCSD(T) against ωB97M-V": {"on_each_member's_sign": {"agree": 4, "disagree": 0}, "on_each_pair's_order": {"agree": 6, "disagree": 0}, "mean_difference": 0.045, "mean_absolute_difference_as_percent_of_the_mean_size": 3.1, "mean_absolute_difference_in_changes_between_members_as_percent_of_their_mean_size": 2.1}}}, {"quantity": "the threshold at 0 K of dissociative ionisation, in eV", "methods_and_checks": ["A threshold is the least energy that an electron has to bring for the parts at rest, with no barrier or resonance calculated, and a negative one means that the step gives out energy. Single points in PySCF, in a triple-zeta basis with diffuse functions (quadruple zeta for CCSD(T)), on ωB97X-D3(BJ) structures, with a shared spin–orbit shift and, unless the value is vertical, zero-point energy. A member may never have been made. Each ion has the lowest form that any start reached. Other isomers weren't searched for, and may lie lower. The check that follows covers only the members that are marked as within it. On 16 measured thresholds of dissociative ionisation (of halomethanes, three hydrides and three carbonyls), ωB97M-V is off by a mean of 0.25 eV (2.1%), which passes the limit of 3% that was set beforehand, as do its trends."], "members": [{"member": "e⁻ + SO2H2 → HSO2⁺ (rearranged) + H + 2 e⁻ (X = H)", "note": "HSO2⁺ has 1 stretched or broken S–H bond (2.16 Å) and 1 new O–H contact at a bonding distance (0.98 Å). So this value isn't comparable with an intact ion's.", "ωB97M-V": 10.71, "PBE0-D3(BJ)": 10.94, "r²SCAN-D4": 10.94, "B2GP-PLYP-D3(BJ)": 10.8, "CCSD(T)": 10.87}, {"member": "e⁻ + SO2F2 → SO2F⁺ + F + 2 e⁻ (X = F)", "ωB97M-V": 15.15, "PBE0-D3(BJ)": 15.11, "r²SCAN-D4": 15.07, "B2GP-PLYP-D3(BJ)": 15.01, "CCSD(T)": 15.1}, {"member": "e⁻ + SO2Cl2 → SO2Cl⁺ + Cl + 2 e⁻ (X = Cl)", "ωB97M-V": 12.47, "PBE0-D3(BJ)": 12.56, "r²SCAN-D4": 12.49, "B2GP-PLYP-D3(BJ)": 12.34, "CCSD(T)": 12.39}, {"member": "e⁻ + SO2Br2 → SO2Br⁺ (rearranged) + Br + 2 e⁻ (X = Br)", "note": "SO2Br⁺ has 1 new O–Br contact at a bonding distance (1.85 Å). So this value isn't comparable with an intact ion's.", "ωB97M-V": 11.36, "PBE0-D3(BJ)": 11.84, "r²SCAN-D4": 11.91, "B2GP-PLYP-D3(BJ)": 11.51, "CCSD(T)": 11.47}], "agreement": {"margin": 0.05, "all methods": {"on_each_member's_sign": {"agree": 4, "disagree": 0}, "on_each_pair's_order": {"agree": 6, "disagree": 0}}, "PBE0-D3(BJ) against ωB97M-V": {"on_each_member's_sign": {"agree": 4, "disagree": 0}, "on_each_pair's_order": {"agree": 6, "disagree": 0}, "mean_difference": 0.19, "mean_absolute_difference_as_percent_of_the_mean_size": 1.7, "mean_absolute_difference_in_changes_between_members_as_percent_of_their_mean_size": 11.8}, "r²SCAN-D4 against ωB97M-V": {"on_each_member's_sign": {"agree": 4, "disagree": 0}, "on_each_pair's_order": {"agree": 6, "disagree": 0}, "mean_difference": 0.18, "mean_absolute_difference_as_percent_of_the_mean_size": 1.8, "mean_absolute_difference_in_changes_between_members_as_percent_of_their_mean_size": 14.6}, "B2GP-PLYP-D3(BJ) against ωB97M-V": {"on_each_member's_sign": {"agree": 4, "disagree": 0}, "on_each_pair's_order": {"agree": 6, "disagree": 0}, "mean_difference": -0.0075, "mean_absolute_difference_as_percent_of_the_mean_size": 1.0, "mean_absolute_difference_in_changes_between_members_as_percent_of_their_mean_size": 7.6}, "CCSD(T) against ωB97M-V": {"on_each_member's_sign": {"agree": 4, "disagree": 0}, "on_each_pair's_order": {"agree": 6, "disagree": 0}, "mean_difference": 0.035, "mean_absolute_difference_as_percent_of_the_mean_size": 0.8, "mean_absolute_difference_in_changes_between_members_as_percent_of_their_mean_size": 6.1}}}, {"quantity": "the threshold at 0 K of dissociative attachment, with the electron on what remains, in eV", "methods_and_checks": ["A threshold is the least energy that an electron has to bring for the parts at rest, with no barrier or resonance calculated, and a negative one means that the step gives out energy. Single points in PySCF, in a triple-zeta basis with diffuse functions (quadruple zeta for CCSD(T)), on ωB97X-D3(BJ) structures, with a shared spin–orbit shift and, unless the value is vertical, zero-point energy. A member may never have been made. Each ion has the lowest form that any start reached. Other isomers weren't searched for, and may lie lower. Thresholds of attachment aren't checked against measurements."], "members": [{"member": "e⁻ + SO2H2 → HSO2⁻ + H (X = H)", "ωB97M-V": 0.36, "PBE0-D3(BJ)": 0.43, "r²SCAN-D4": 0.46, "B2GP-PLYP-D3(BJ)": 0.39, "CCSD(T)": 0.43}, {"member": "e⁻ + SO2F2 → SO2F⁻ + F (X = F)", "ωB97M-V": 0.62, "PBE0-D3(BJ)": 0.7, "r²SCAN-D4": 0.78, "B2GP-PLYP-D3(BJ)": 0.55, "CCSD(T)": 0.66}, {"member": "e⁻ + SO2Cl2 → SO2Cl⁻ + Cl (X = Cl)", "ωB97M-V": -1.61, "PBE0-D3(BJ)": -1.42, "r²SCAN-D4": -1.44, "B2GP-PLYP-D3(BJ)": -1.7, "CCSD(T)": -1.63}, {"member": "e⁻ + SO2Br2 → SO2Br⁻ + Br (X = Br)", "ωB97M-V": -2.43, "PBE0-D3(BJ)": -2.13, "r²SCAN-D4": -2.12, "B2GP-PLYP-D3(BJ)": -2.38, "CCSD(T)": -2.37}], "agreement": {"margin": 0.05, "all methods": {"on_each_member's_sign": {"agree": 4, "disagree": 0}, "on_each_pair's_order": {"agree": 6, "disagree": 0}}, "PBE0-D3(BJ) against ωB97M-V": {"on_each_member's_sign": {"agree": 4, "disagree": 0}, "on_each_pair's_order": {"agree": 6, "disagree": 0}, "mean_difference": 0.16, "mean_absolute_difference_as_percent_of_the_mean_size": 12.7, "mean_absolute_difference_in_changes_between_members_as_percent_of_their_mean_size": 7.2}, "r²SCAN-D4 against ωB97M-V": {"on_each_member's_sign": {"agree": 4, "disagree": 0}, "on_each_pair's_order": {"agree": 6, "disagree": 0}, "mean_difference": 0.185, "mean_absolute_difference_as_percent_of_the_mean_size": 14.7, "mean_absolute_difference_in_changes_between_members_as_percent_of_their_mean_size": 5.8}, "B2GP-PLYP-D3(BJ) against ωB97M-V": {"on_each_member's_sign": {"agree": 4, "disagree": 0}, "on_each_pair's_order": {"agree": 6, "disagree": 0}, "mean_difference": -0.02, "mean_absolute_difference_as_percent_of_the_mean_size": 4.8, "mean_absolute_difference_in_changes_between_members_as_percent_of_their_mean_size": 4.7}, "CCSD(T) against ωB97M-V": {"on_each_member's_sign": {"agree": 4, "disagree": 0}, "on_each_pair's_order": {"agree": 6, "disagree": 0}, "mean_difference": 0.0375, "mean_absolute_difference_as_percent_of_the_mean_size": 3.8, "mean_absolute_difference_in_changes_between_members_as_percent_of_their_mean_size": 2.6}}}]}